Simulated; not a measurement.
{"formula": "La2MgNi2", "space_group": "P4/mbm", "property": "orbital make-up of the electronic states", "method": {"name": "r²SCAN, with Löwdin's projections of the states", "program": "our DFT code", "known_error": "In our tests on 61 crystals, our DFT code and VASP agreed within 0.05 eV on a centre and 1 point on a share nine times in ten, but another choice of orbitals often changes a share by 10 to 60% of itself, and typically moves a centre by 0.1 eV, or by 0.3 for an early metal's d and 0.7 for a metal's p."}, "notes": ["Our DFT code projects the states on free atoms' orbitals, made orthogonal by Löwdin's method, and our own script averages over energy, so counts and shares are approximate.", "A shell's centre is the mean energy of the middle 80% of its filled states, over all its element's atoms, and its marks are the means around their 10% and 90% points. Its count includes its share of the bonds, so a formally empty shell has one too.", "Energies are from the Fermi level, and states are counted down to −12 eV, or −17 for La 5d. A shell may have gaps between its marks, so its centre is a mean and needn't be a level. Weight in a distant band can pull a mark far out, and the centre too.", "Densities of states are of both spins, and are converged to about 5%, except beside narrow peaks and in dips. Those at the Fermi level are averaged over about 0.1 eV, so beside a steep edge they take in its tail.", "The rest of the states lies in shells that aren't named, such as most elements' outer s, or in no orbital, as between the atoms. Most metals' empty p shells aren't projected on, so their neighbours' counts and shares take in part of that weight.", "The d shell of La is wide enough to take in part of the neighbours' states, so its weight in the filled states and at the Fermi level can be too high.", "The f shell of La is empty in the free atom, so its count is mixed in from other states, and its weight in the filled states and at the Fermi level depends much on the projection."], "caution": "The crystal's structure or ground state is in some doubt; see the notes after the results.", "structure": {"cell": {"a": 7.632, "c": 3.889}, "sites": [["La", "4g", 0.1731, 0.6731, 0], ["Mg", "2b", 0, 0, 0.5], ["Ni", "4h", 0.3805, 0.8805, 0.5]], "relaxed_in": "r²SCAN", "starting_structure": "a calculated one from the Materials Project"}, "values": {"filled_shells": {"La 5d": {"electrons_per_atom": 2.6, "centre_eV": -1.93, "lower_mark_eV": -3.6, "upper_mark_eV": -0.3}, "La 4f": {"electrons_per_atom": 0.2, "centre_eV": -1.38, "lower_mark_eV": -2.5, "upper_mark_eV": -0.2}, "Ni 3d": {"electrons_per_atom": 8.9, "centre_eV": -1.67, "lower_mark_eV": -2.4, "upper_mark_eV": -1.0}}, "states_at_the_fermi_level_per_eV_per_atom": 0.71, "mean_states_per_eV_per_atom_in_ranges_from_the_fermi_level": {"−1.5 to 0 eV": 1.31, "−0.3 to 0 eV": 0.74, "0 to 0.3 eV": 0.72, "0 to 1.5 eV": 0.85}, "shares_at_the_fermi_level_percent": {"La 5d": 53, "Ni 3d": 19, "La 4f": 5, "the rest": 23}, "states_at_the_fermi_level_per_eV_per_atom_of_its_element": {"La 5d": 0.93, "La 4f": 0.09, "Ni 3d": 0.34}}, "ground_state": {"method": "r²SCAN", "program": "our DFT code", "energy_above_hull_meV_per_atom": 0, "magnetic_order": "none"}, "notes_on_the_results": {"notes": ["Within 1.5 eV of the Fermi level the density of states, per eV and atom and averaged over about 0.1 eV, is highest (3.40) at −1.30 eV. It stays above half of that from −2.33 to −1.12 eV. Within 1.5 eV of the Fermi level it is lowest (0.45) at −0.50 eV.", "The remaining notes are on the crystal's structure and ground state.", "Learned potentials relaxed some other structures of this formula and put them higher, and DFT didn't calculate them, so one may still be lower."]}, "run_times": {"this_property": ["Our DFT code, r²SCAN single point with density of states (10 atoms, 225 k-points, 1,377-point k-mesh for the density of states): 16 s on 16 vCPUs (AMD EPYC)."]}}